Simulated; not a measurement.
{"formula": "ZnMo2O4", "space_group": "Fd-3m", "property": "vacancy", "of": {"defect": "O vacancy", "charge": 0}, "method": {"name": "r²SCAN+U (U = 2.7 eV on Mo) supercell, relaxed in a fixed cell", "program": "dft", "known_error": ""}, "notes": ["It is in an antiferromagnetic supercell of 112 atoms that repeats every 12.3 Å.", "With a U, the energy of elemental O has a shift that is fitted to measured formation enthalpies.", "In the compound the chemical potential of O is at most its element's, and wherever it is lower, the vacancy costs less by as much.", "Only the neutral defect was calculated, though in a crystal with a gap a charged one may cost less.", "The remaining notes are on the crystal's structure and ground state.", "The gap in r²SCAN+U may be too narrow, but a U on Mo or W can also open a gap in a crystal that is really a metal.", "r²SCAN+U can choose the wrong magnetic order, or give one to a crystal that really has none."], "caution": "Some of these results are doubtful; see the notes after them.", "values": {"formation_energy_with_its_atom_put_in_its_element_eV": 4.97, "element_as": "O₂'s fitted energy", "change_of_net_moment_muB": 0.0}, "structure": {"origin_choice": 2, "cell": {"a": 8.763}, "sites": [["Zn", "8a", 0.125, 0.125, 0.125], ["Mo", "16d", 0.5, 0.5, 0.5], ["O", "32e", 0.2558, 0.2558, 0.2558]], "relaxed_in": "r²SCAN+U (U = 2.7 eV on Mo)", "starting_structure": "a calculated one from the Materials Project"}, "ground_state": {"method": "r²SCAN+U", "program": "dft", "energy_above_hull_meV_per_atom": 0, "magnetic_order": "antiferromagnetic"}, "notes_on_the_results": {"notes": ["A magnetic order or a slight distortion makes its O atoms unlike, and this is the cheapest that was calculated.", "Relaxing moves the nearest atoms: 1 Zn by 0.32 Å inwards; 3 Mo by 0.10 Å inwards on average. The only distance that shortens by 0.4 Å or more, to under 3.6 Å, is Mo–Zn, from 3.59 to 3.16 Å.", "The crystal's gap in r²SCAN+U is 2.44 eV, and the vacancy leaves no level deep in it, and no free electrons or holes. Its filled levels lie in the valence band or near it, so any electrons that it frees lie that low, which doesn't rule out a deep donor.", "Taken as a simple anion's, the vacancy frees two electrons. A U can hold them on single atoms, so relaxations were started with them on chosen atoms, and with none chosen. In the lowest, no single atom with a U takes up much of them. Every start ended in that state. Other placements may be lower.", "A learned potential (PET-OMat) gave DFT its first guesses, and found no other low minimum by pushing the atoms around this vacancy. Also relaxed: another O, at the same energy (its largest move is Zn's 0.32 Å and its shortest new contact is Mo–Zn at 3.17 Å); a third O, at the same energy (its largest move is Zn's 0.32 Å and its shortest new contact is Mo–Zn at 3.17 Å); a fourth O, at the same energy (its largest move is Zn's 0.32 Å and its shortest new contact is Mo–Zn at 3.17 Å).", "The remaining notes are on the crystal's structure and ground state.", "The crystal's relaxation began in space group R-3m with 14 atoms in the primitive cell, and ended within 0.03 Å of the higher symmetry of space group Fd-3m.", "In its magnetic order, a distortion strains the crystal by up to 0.9% and shifts atoms by up to 0.04 Å, which is averaged out in the structure that is given.", "A U works against bonds between atoms of Mo or W, and favours moments in their place. In this crystal, atoms of Mo or W have moments, and their polyhedra share edges or faces. Not all such neighbours really bond. But if these do, their moments, their couplings and the gap may be false, and a form with shorter bonds may be more stable. An oxide may also seem much more stable than it is: of 36 with such moments, the U lowered the energy above the hull in 28, and by over 100 meV per atom in 11."]}, "run_times": {"this_property": ["The learned potential PET-OMat, relaxations of a supercell with a vacancy (111 atoms, 4 defect positions): 2.4 min on 16 vCPUs (AMD EPYC).", "r²SCAN+U relaxation in a fixed cell, 8 runs (111 atoms, 6 k-points, spin-polarised): from 71 s (5 steps) to 4.5 min (7 steps) on 16 vCPUs, summing to 21 min.", "r²SCAN+U relaxation in a fixed cell, 5 runs (6 k-points, spin-polarised): from 8 s (112 atoms, 6 steps) to 9 s (111 atoms, 7 steps) on one H100 GPU, summing to 43 s.", "r²SCAN+U single point, 2 runs (28 atoms, spin-polarised): 22 s (24 k-points) and 54 s (64 k-points) on 4 vCPUs (AMD EPYC).", "r²SCAN+U single point, 2 runs (111 atoms, 16 k-points, spin-polarised): 81 to 86 s each on 16 vCPUs (AMD EPYC).", "r²SCAN+U single point, 2 runs (111 atoms, 16 k-points, spin-polarised): 8 s each on one H100 GPU.", "Together these used 7.1 vCPU-hours and 59 s of an H100.", "Its runs, timed or not, include those on the perfect crystal, but not any shared ones behind its element's energy."]}}